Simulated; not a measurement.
{"formula": "La3Os2O10", "space_group": "C2/m", "property": "phonon spectrum", "method": {"name": "harmonic phonons by finite displacements in r²SCAN", "program": "The DFT code for the forces and phonopy 4.13 for the interpolation, with our own scripts for the force constants and sums", "known_error": "In our tests of r²SCAN on magnetic insulators, mostly with a U, the highest optical frequency at Γ, without any longitudinal shift, was typically 1% from the measured one and at worst 35% (17 crystals), and the entropy, which lacks the spins' part, up to 22% too low (4)."}, "notes": ["The force constants are from frozen waves at 8 distinct wavevectors, on a superlattice that is at least 11 Å across.", "Its magnetic state has less symmetry than its space group, as has any distortion that comes with it, which can split modes, and where it makes two kinds of one named point, the softer is listed.", "The LO–TO splitting is from Born charges and ε∞ found by perturbation theory with PBEsol+U, on the crystal as relaxed in PBEsol+U, with a U of 2.5 eV on Os, so the longitudinal modes and the highest frequency are less sure than the rest.", "The sums over the modes are given whether or not the crystal survives to each temperature, and leave out anharmonicity, thermal expansion and the spins' part.", "An instability between the calculated wavevectors could be missed, as could a weak one to a uniform strain.", "The Debye temperature is that of a Debye spectrum with the same mean frequency, and can lie far from the usual one, which rests on the sound waves.", "The dispersion's lines are in the reciprocal axes of the conventional cell, and run from Γ up to the wave that doubles the primitive cell. A point with * is interpolated, which is least sure for the lowest branches, and can make a real mode imaginary. At ζ = 0 the longitudinal modes have their shift for that direction. The moments make some equivalent directions unlike. Each line is only one of those, and its indices don't say which.", "Wavevectors q are in the reciprocal axes of the conventional cell.", "The values leave out spin–orbit coupling.", "The remaining notes are on the crystal's structure and ground state.", "The magnetic orders were compared without spin–orbit coupling, which is strong on Os, and can change which is lowest.", "r²SCAN can choose the wrong magnetic order, or give one to a crystal that really has none."], "caution": "The crystal's structure or ground state is in some doubt; see the notes after the results.", "values": {"has_imaginary_modes": false, "highest_frequency_cm-1": 759, "optical_frequencies_at_gamma_cm-1": [72, 92, 94, 110, 114, 120, 121, 131, 136, 159, 172, 184, 205, 215, 251, 253, 270, 280, 298, 317, 319, 343, 359, 374, 386, 404, 411, 448, 457, 464, 477, 510, 550, 558, 564, 588, 600, 610, 628, 633, 658, 759], "frequencies_at_zone_boundary_cm-1": {"q = (1, 0, 0)": [55, 72, 75, 79, 84, 96, 98, 106, 134, 146, 148, 155, 173, 189, 197, 217, 219, 264, 280, 284, 286, 305, 308, 330, 346, 349, 361, 379, 388, 392, 434, 464, 476, 501, 511, 533, 582, 592, 596, 621, 632, 637, 644, 682, 694], "q = (0, 0, 1/2)": [61, 64, 67, 77, 89, 94, 113, 114, 116, 129, 137, 141, 164, 177, 178, 189, 211, 222, 249, 290, 292, 306, 318, 345, 353, 358, 362, 390, 422, 431, 449, 456, 477, 480, 499, 516, 580, 581, 587, 606, 624, 630, 644, 709, 747], "q = (1/2, 1/2, 1/2)": [62, 64, 79, 80, 82, 103, 104, 121, 128, 136, 144, 155, 164, 176, 183, 211, 219, 248, 253, 269, 291, 300, 328, 328, 347, 350, 370, 393, 395, 415, 440, 458, 467, 499, 509, 544, 554, 577, 588, 609, 617, 647, 660, 700, 734], "q = (1, 0, 1/2)": [69, 79, 82, 86, 88, 92, 99, 106, 110, 143, 144, 167, 172, 174, 202, 208, 234, 254, 259, 261, 290, 312, 318, 327, 351, 362, 372, 379, 390, 425, 430, 434, 477, 487, 530, 543, 580, 591, 596, 612, 628, 636, 652, 682, 705], "q = (1/2, 1/2, 0)": [69, 70, 76, 80, 92, 97, 106, 118, 126, 137, 140, 152, 157, 181, 189, 210, 224, 245, 252, 274, 288, 301, 312, 332, 339, 352, 359, 391, 407, 420, 442, 454, 476, 491, 510, 536, 550, 573, 592, 602, 621, 645, 658, 703, 727]}, "dispersion_cm-1": {"(ζ, 0, 0)": {"ζ = 0": [0, 0, 0, 72, 94, 94, 110, 118, 120, 129, 131, 136, 172, 179, 192, 205, 215, 252, 253, 270, 282, 298, 317, 342, 343, 359, 375, 404, 409, 411, 448, 457, 467, 477, 510, 554, 558, 564, 588, 601, 628, 629, 650, 667, 759], "ζ = 1/2*": [62, 63, 88, 90, 92, 96, 102, 104, 119, 132, 134, 161, 169, 172, 188, 213, 225, 235, 262, 282, 294, 300, 316, 318, 350, 352, 368, 391, 402, 422, 436, 438, 476, 498, 513, 523, 567, 578, 592, 602, 627, 633, 658, 683, 734], "ζ = 1": [55, 72, 75, 79, 84, 96, 98, 106, 134, 146, 148, 155, 173, 189, 197, 217, 219, 264, 280, 284, 286, 305, 308, 330, 346, 349, 361, 379, 388, 392, 434, 464, 476, 501, 511, 533, 582, 592, 596, 621, 632, 637, 644, 682, 694]}, "(0, ζ, 0)": {"ζ = 0": [0, 0, 0, 72, 92, 94, 113, 114, 121, 121, 131, 159, 164, 173, 184, 215, 216, 251, 253, 275, 280, 298, 317, 319, 343, 361, 374, 386, 406, 446, 447, 458, 464, 487, 510, 550, 558, 564, 600, 601, 610, 633, 658, 672, 759], "ζ = 1/2*": [39, 48, 79, 83, 88, 100, 103, 117, 123, 128, 145, 152, 166, 176, 184, 215, 225, 258, 260, 270, 289, 295, 317, 333, 333, 352, 364, 385, 397, 412, 448, 463, 471, 497, 523, 528, 567, 573, 601, 606, 620, 635, 656, 676, 737], "ζ = 1": [55, 72, 75, 79, 84, 96, 98, 106, 134, 146, 148, 155, 173, 189, 197, 217, 219, 264, 280, 284, 286, 305, 308, 330, 346, 349, 361, 379, 388, 392, 434, 464, 476, 501, 511, 533, 582, 592, 596, 621, 632, 637, 644, 682, 694]}, "(0, 0, ζ)": {"ζ = 0": [0, 0, 0, 72, 94, 96, 110, 116, 120, 130, 136, 143, 163, 173, 184, 205, 215, 251, 253, 270, 281, 311, 317, 337, 343, 359, 375, 404, 411, 429, 448, 457, 465, 477, 510, 550, 559, 580, 588, 601, 620, 629, 643, 678, 759], "ζ = 1/4*": [37, 41, 53, 74, 91, 92, 109, 111, 122, 132, 142, 144, 157, 175, 184, 198, 212, 233, 250, 285, 285, 309, 317, 341, 346, 359, 370, 395, 417, 432, 445, 457, 472, 479, 504, 529, 566, 587, 591, 603, 622, 629, 643, 691, 755], "ζ = 1/2": [61, 64, 67, 77, 89, 94, 113, 114, 116, 129, 137, 141, 164, 177, 178, 189, 211, 222, 249, 290, 292, 306, 318, 345, 353, 358, 362, 390, 422, 431, 449, 456, 477, 480, 499, 516, 580, 581, 587, 606, 624, 630, 644, 709, 747]}}, "density_of_states": {"bin_width_cm-1": 40, "percent_of_modes": [0, 6, 12, 8, 7, 5, 5, 6, 8, 5, 5, 5, 4, 3, 6, 6, 3, 3, 2]}, "mean_frequency_cm-1": 335, "mean_frequency_by_element_cm-1": {"La": 121, "Os": 204, "O": 425}, "debye_temperature_of_the_mean_frequency_K": 642, "widest_gap_cm-1": 0, "zero_point_energy_meV_per_atom": 62.3, "vibrational_free_energy_meV_per_atom": {"50 K": 62, "100 K": 60, "200 K": 49, "298 K": 30, "600 K": -63, "1000 K": -243}, "vibrational_entropy_J_per_K_mol_atoms": {"50 K": 1.9, "100 K": 6.2, "200 K": 14.6, "298 K": 21.7, "600 K": 36.9, "1000 K": 49.1}, "isochoric_heat_capacity_J_per_K_mol_atoms": {"50 K": 3.9, "100 K": 8.8, "200 K": 15.8, "298 K": 19.5, "600 K": 23.3, "1000 K": 24.3}, "isochoric_specific_heat_at_298_K_J_per_g_K": 0.306, "mean_on_site_force_constant_N_per_m": {"La": 151, "Os": 712, "O": 197}, "rms_displacement_along_one_axis_at_298_K_Å": {"La": 0.079, "Os": 0.059, "O": 0.086}, "rms_displacement_along_one_axis_at_0_K_Å": {"La": 0.035, "Os": 0.026, "O": 0.056}, "rms_displacement_by_axis_at_298_K_Å": {"La": {"a": 0.081, "b": 0.07, "c": 0.081}, "Os": {"a": 0.058, "b": 0.056, "c": 0.063}, "O": {"a": 0.089, "b": 0.084, "c": 0.089}}}, "structure": {"cell": {"a": 7.908, "b": 7.972, "c": 6.967, "beta": 115.77}, "sites": [["La", "2a", 0, 0, 0], ["La", "4h", 0, 0.2576, 0.5], ["Os", "4i", 0.3674, 0, 0.8232], ["O", "4i", 0.0974, 0, 0.7174], ["O", "4i", 0.3255, 0, 0.5258], ["O", "4i", 0.3587, 0, 0.1033], ["O", "8j", 0.1383, 0.263, 0.2113]], "relaxed_in": "r²SCAN", "starting_structure": "a measured one from the Crystallography Open Database"}, "ground_state": {"method": "r²SCAN", "program": "dft", "energy_above_hull_meV_per_atom": 0, "magnetic_order": "antiferromagnetic"}, "notes_on_the_results": {"notes": ["The optical frequencies at Γ are without the shift of the longitudinal modes, which takes none above the highest.", "The zone's boundary is listed only where a wave doubles the cell. The softest mode there has 57% of its kinetic energy on La and 34% on Os. La moves furthest.", "The spectrum has no gap wider than 6 cm⁻¹.", "The forces are those of its calculated antiferromagnetic order at 0 K.", "The remaining notes are on the crystal's structure and ground state.", "In its magnetic order, a distortion shifts atoms by up to 0.03 Å, which is averaged out in the structure that is given.", "Without a U, the gap in r²SCAN of a compound with moments on an open d shell can be several times too narrow."]}, "run_times": {"this_property": ["r²SCAN single point, 424 runs (spin-polarised): from 32 s (30 atoms, 144 k-points) to 3.7 min (60 atoms, 72 k-points) on 16 vCPUs, summing to 12 h.", "PBEsol+U single point, 8 runs (30 atoms, spin-polarised): from 12 s (24 k-points) to 89 s (144 k-points) on 16 vCPUs (AMD EPYC), summing to 3.2 min.", "PBEsol+U search for the lowest filling of the orbitals (30 atoms, 8 k-points, spin-polarised, light settings): 57 s on 4 vCPUs (AMD EPYC).", "PBEsol+U relaxation, 2 runs (30 atoms, spin-polarised): 88 s (60 k-points, 9 steps) and 92 s (120 k-points, 2 steps) on 16 vCPUs (AMD EPYC).", "PBEsol+U single point with band energies, 2 runs (30 atoms, 120 k-points, spin-polarised): 2.2 min (bands at 52 k-points) and 4.1 min (bands at 188 k-points) on 16 vCPUs (Intel Xeon).", "PBEsol+U DFPT permittivity and Born charges with their ground state (30 atoms, 120 k-points, further k-points of its own for the field's response, spin-polarised): 13 min on 16 vCPUs (Intel Xeon).", "phonopy, phonon spectrum and thermal properties from given force constants (15 atoms): 24 s on 4 vCPUs (Intel Xeon).", "phonopy, phonon density of states from given force constants (15 atoms): 9 s on 4 vCPUs (Intel Xeon).", "phonopy, phonon dispersion from given force constants (15 atoms): 1 s on 4 vCPUs (Intel Xeon).", "Together these used 203 vCPU-hours."]}}